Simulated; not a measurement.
{"formula": "La2Pd4AuAl3", "space_group": "P-4m2", "property": "orbital make-up of the electronic states", "method": {"name": "r²SCAN, with Löwdin's projections of the states", "program": "our DFT code", "known_error": "In our tests on 61 crystals, our DFT code and VASP agreed within 0.05 eV on a centre and 1 point on a share nine times in ten, but another choice of orbitals often changes a share by 10 to 60% of itself, and typically moves a centre by 0.1 eV, or by 0.3 for an early metal's d and 0.7 for a metal's p."}, "notes": ["Our DFT code projects the states on free atoms' orbitals, made orthogonal by Löwdin's method, and our own script averages over energy, so counts and shares are approximate.", "A shell's centre is the mean energy of the middle 80% of its filled states, over all its element's atoms, and its marks are the means around their 10% and 90% points. Its count includes its share of the bonds, so a formally empty shell has one too.", "Energies are from the Fermi level, and states are counted down to −12 eV, or −17 for La 5d and Al 3p. A shell may have gaps between its marks, so its centre is a mean and needn't be a level. Weight in a distant band can pull a mark far out, and the centre too.", "Densities of states are of both spins, and are converged to about 5%, except beside narrow peaks and in dips. Those at the Fermi level are averaged over about 0.1 eV, so beside a steep edge they take in its tail.", "The rest of the states lies in shells that aren't named, such as most elements' outer s, or in no orbital, as between the atoms. Most metals' empty p shells aren't projected on, so their neighbours' counts and shares take in part of that weight.", "The d shell of La is wide enough to take in part of the neighbours' states, so its weight in the filled states and at the Fermi level can be too high.", "The f shell of La is empty in the free atom, so its count is mixed in from other states, and its weight in the filled states and at the Fermi level depends much on the projection.", "These states are calculated without spin–orbit coupling, which would split Au 5d."], "values": {"filled_shells": {"La 5d": {"electrons_per_atom": 2.0, "centre_eV": -2.52, "lower_mark_eV": -5.9, "upper_mark_eV": -0.3}, "La 4f": {"electrons_per_atom": 0.2, "centre_eV": -2.0, "lower_mark_eV": -4.8, "upper_mark_eV": -0.2}, "Pd 4d": {"electrons_per_atom": 9.3, "centre_eV": -3.51, "lower_mark_eV": -5.0, "upper_mark_eV": -2.3}, "Au 5d": {"electrons_per_atom": 9.6, "centre_eV": -4.76, "lower_mark_eV": -5.6, "upper_mark_eV": -2.5}, "Al 3p": {"electrons_per_atom": 2.0, "centre_eV": -2.73, "lower_mark_eV": -5.4, "upper_mark_eV": -0.3}}, "states_at_the_fermi_level_per_eV_per_atom": 0.54, "mean_states_per_eV_per_atom_in_ranges_from_the_fermi_level": {"−1.5 to 0 eV": 0.44, "−0.3 to 0 eV": 0.61, "0 to 0.3 eV": 0.54, "0 to 1.5 eV": 0.6}, "shares_at_the_fermi_level_percent": {"Al 3p": 34, "La 5d": 28, "Pd 4d": 17, "La 4f": 3, "Au 5d": 2, "the rest": 17}, "states_at_the_fermi_level_per_eV_per_atom_of_its_element": {"La 5d": 0.75, "La 4f": 0.093, "Pd 4d": 0.23, "Au 5d": 0.083, "Al 3p": 0.61}}, "structure": {"cell": {"a": 4.297, "c": 10.823}, "sites": [["La", "2g", 0, 0.5, 0.2544], ["Pd", "1a", 0, 0, 0], ["Pd", "1b", 0.5, 0.5, 0], ["Pd", "2g", 0, 0.5, 0.6536], ["Au", "1c", 0.5, 0.5, 0.5], ["Al", "1d", 0, 0, 0.5], ["Al", "2g", 0, 0.5, 0.8835]], "relaxed_in": "r²SCAN", "starting_structure": "a calculated one from the Alexandria database"}, "ground_state": {"method": "r²SCAN", "program": "our DFT code", "energy_above_hull_meV_per_atom": 84, "magnetic_order": "none"}, "notes_on_the_results": {"notes": ["Within 1.5 eV of the Fermi level the density of states, per eV and atom and averaged over about 0.1 eV, is highest (0.78) at +0.60 eV. Within 1.5 eV of the Fermi level it is lowest (0.32) at −0.90 eV."]}, "run_times": {"this_property": ["Our DFT code, r²SCAN single point with density of states (10 atoms, 256 k-points, 1,350-point k-mesh for the density of states): 28 s on 16 vCPUs (AMD EPYC)."]}}